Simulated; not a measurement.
{"formula": "FrSH", "space_group": "I4/m", "property": "refractive index and optical absorption", "method": {"name": "r²SCAN+rVV10 by independent particles, moved to HSE06's gap, without excitons, local fields, phonons or spin–orbit coupling", "program": "dft", "known_error": "In our tests on 54 crystals with direct gaps over 1.2 eV, it missed the refractive index measured below the gap by 3% on average, while Abbe numbers were about a quarter too high, and absorption near the edge was often only half the measured."}, "notes": ["The remaining notes are on the crystal's structure and ground state.", "Nearly all the compounds of Fr from which the hull is built are copies of like elements' compounds, so a missing competing phase is likelier than usual.", "The gap in r²SCAN+rVV10 is typically 20 to 30% too narrow, by our tests."], "caution": "Some of these results are doubtful; see the notes after them.", "structure": {"cell": {"a": 8.334, "c": 9.235}, "sites": [["Fr", "4d", 0, 0.5, 0.25], ["Fr", "4e", 0, 0, 0.2301], ["H", "8h", 0.2612, 0.4163, 0], ["S", "8h", 0.2538, 0.7398, 0]], "relaxed_in": "r²SCAN+rVV10", "starting_structure": "a guess, made by putting other elements into another crystal's structure, with its cell estimated from like compounds, by learned potentials and a fit to DFT's volumes"}, "values": {"refractive_index_at_long_wavelengths": 1.89, "electronic_permittivity": 3.58, "refractive_index_at_589_nm": 1.94, "refractive_index_at_589_nm_by_polarisation": {"across c": 1.96, "along c": 1.91}, "birefringence_at_long_wavelengths": 0.042, "birefringence_at_589_nm": 0.046, "abbe_number": 25, "onset_of_direct_absorption_at_1_per_μm_eV": 4.43, "onset_above_band_gap_eV": 0.11, "onset_of_direct_absorption_at_10_per_μm_eV": 4.91, "direct_absorption_at_589_nm_per_μm": 0, "efficiency_of_an_ideal_solar_cell_0.5_μm_thick_by_direct_absorption_percent": 0.0}, "ground_state": {"method": "r²SCAN+rVV10", "program": "dft", "energy_above_hull_meV_per_atom": 0, "magnetic_order": "none"}, "notes_on_the_results": {"notes": ["Every transition is moved up by 0.49 eV, which makes the least direct gap 4.32 eV, as in HSE06. That is also its band gap.", "The transition across r²SCAN+rVV10's least direct gap, at Γ, is allowed: its Kane energy 2|p|²/m is 2.38 eV, as a mean over polarisations (0.00 across c and 7.1 along c). Another strong transition lies only 0.10 eV higher, and isn't counted.", "Some polarisation reaches 1 per μm at 4.34 eV, and at 4.45 eV all of them do, a spread of 0.10 eV. By axis, it is first reached at 4.45 eV across c and 4.34 eV along c.", "Up to 11 eV, the mean ε₂, smoothed by 0.1 eV, has peaks of 4.9 at 6.0 eV, 3.8 at 8.3 eV and 3.2 at 9.4 eV.", "Spin–orbit coupling, which is left out, narrows the least direct gap by 0.10 eV, and may move the onsets by as much.", "The onsets share the error of HSE06's gap. In our tests on crystals other than halides to which it gave 4 to 6 eV, HSE06 missed 14 measured band gaps by 0.4 eV on average, nearly always too narrow, and 28 edges of absorption by as much, either way."]}, "run_times": {"this_property": ["HSE06 single point with band energies (12 atoms, 16 k-points, bands at 2 k-points): 16 s on 16 vCPUs (Intel Xeon).", "r²SCAN+rVV10 single point with independent-particle optics, 2 runs (12 atoms, 4×4×4 k-mesh): 53 s (1 k-point for the optics, 29 empty bands) and 6.4 min (58 empty bands, k·p interpolation between the k-points) on 4 vCPUs (Intel Xeon).", "Together these used 33 vCPU-minutes."]}}